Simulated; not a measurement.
{"formula": "RbKHfS3", "space_group": "C2/c", "property": "relaxed structure and formation energy", "method": {"name": "r²SCAN+rVV10", "program": "dft"}, "notes": ["A learned potential took the relaxation's first steps, and DFT finished it. No distortion of lower symmetry was looked for, except any that an order of spins or orbitals brings, so the crystal may be unstable against one.", "The values with spin–orbit coupling rest on a further run, with no atom moved. All the others leave it out.", "The hull is built from a list of measured and predicted phases of these elements, in the same method. Most of those were relaxed by a learned potential and then loosely by DFT, which in a few left the potential's cell as it was.", "In our tests the cohesive energies of 22 transition metals missed by 0.4 eV per atom on average, and a compound carries its elements' errors in proportion.", "A label such as S1 counts that element's sites, in the structure's order.", "The formation energy is relative to bcc Rb, bcc K, hcp Hf and orthorhombic S₈.", "Our list of phases has no other structure of this formula, so none was compared.", "The gap in r²SCAN+rVV10 is typically 20 to 30% too narrow, by our tests."], "structure": {"cell": {"a": 7.308, "b": 14.781, "c": 6.771, "beta": 104.22}, "sites": [["Rb", "4e", 0, 0.2494, 0.25], ["K", "4e", 0, 0.5903, 0.25], ["Hf", "4e", 0, 0.9521, 0.25], ["S", "4e", 0, 0.7921, 0.25], ["S", "8f", 0.2179, 0.0444, 0.5047]], "relaxed_in": "r²SCAN+rVV10", "before_relaxation": {"source": "a calculated one from the Alexandria database", "space_group": "C2/c", "cell": {"a": 7.597, "b": 14.903, "c": 6.847, "beta": 101.46}, "sites": [["Rb", "4e", 0, 0.2387, 0.25], ["K", "4e", 0, 0.5859, 0.25], ["Hf", "4e", 0, 0.9508, 0.25], ["S", "4e", 0, 0.7915, 0.25], ["S", "8f", 0.2114, 0.0386, 0.4991]]}}, "values": {"formation_energy_eV_per_atom": -1.702, "energy_above_hull_meV_per_atom": 34, "cohesive_energy_eV_per_atom": 4.65, "band_gap_eV": 2.54, "gap_is_direct": false, "least_direct_gap_eV": 2.76, "density_g_per_cm3": 3.74, "volume_Å3_per_atom": 29.54, "magnetic_order": "none", "formation_energy_with_spin_orbit_eV_per_atom": -1.7, "band_gap_with_spin_orbit_eV": 2.53, "least_direct_gap_with_spin_orbit_eV": 2.75, "dimensions_of_bonding": 3, "is_polar": false, "nearest_neighbours_Å": {"Hf–S": 2.37, "K–S": 2.98, "Rb–S": 3.44}, "neighbours": {"Rb": "8 S at 3.44 to 3.82 Å [distorted RbS₈ cube]", "K": "5 S (1 at 2.98, 2 at 3.05 and 2 at 3.07 Å) [distorted KS₅ trigonal bipyramid]", "Hf": "5 S (1 at 2.37, 2 at 2.45 and 2 at 2.57 Å) [HfS₅ trigonal bipyramid]", "S1": "1 Hf at 2.37 Å, 1 K at 2.98 Å and 4 Rb (2 at 3.44 and 2 at 3.71 Å)", "S2": "2 Hf at 2.45 and 2.57 Å (94° apart), 2 K at 3.05 and 3.07 Å and 2 Rb at 3.65 and 3.82 Å"}, "shortest_distances_of_other_pairs_Å": {"Hf–Hf": 3.67}, "lowest_mixture_of_other_formulas": [{"formula": "K2HfS3", "space_group": "P6_3/mcm", "share_of_atoms": 0.5, "formation_energy_eV_per_atom": -1.735, "structure_is_by_analogy": true}, {"formula": "Rb2HfS3", "space_group": "Pnma", "share_of_atoms": 0.5, "formation_energy_eV_per_atom": -1.735, "structure_is_from": "Alexandria"}], "energy_above_that_mixture_meV_per_atom": 34}, "notes_on_the_results": {"notes": ["Through its 5 S, Hf shares edges with 2 Hf. That count leaves out Rb and K.", "No moments survive from a start with parallel spins.", "The band gap is indirect, from a point near k = (0, 0.5, 0) to a point near k = (0.26, 0.99, 0.32). The least direct gap lies at a point near k = (0.1, 0.9, 0.14). Here k is in the reciprocal axes of the conventional cell."], "on_the_method": {"known_error": "On compounds with a large volume per atom in our tests, it missed measured formation enthalpies by 0.06 eV per atom and volumes by 1.7% on average. Its competing phases and elements may have used any of our builds. Put on one zero, their energies agreed within 0.13 meV per atom in nine of ten, but about one magnetic run in fifty ended in another state."}}, "run_times": {"relaxation_and_ground_state": ["The learned potential PET-MAD, first guess at the structure, which DFT may not use (12 atoms): 12 s on 4 vCPUs (Intel Xeon).", "r²SCAN+rVV10 single point, 2 runs (12 atoms): 13 s (3×3×3 k-mesh) and 19 s (24 k-points, spin-polarised) on 4 vCPUs (Intel Xeon).", "r²SCAN+rVV10 single point (12 atoms, 120 k-points): 10 s on 16 vCPUs (Intel Xeon).", "r²SCAN+rVV10 relaxation (12 atoms, 24 k-points, 6 steps): 18 s on 16 vCPUs (Intel Xeon).", "r²SCAN+rVV10 single point with band energies, 3 runs (12 atoms, 30 k-points): from 5 s (bands at 39 k-points) to 15 s (bands at 73 k-points) on 16 vCPUs (Intel Xeon), summing to 29 s.", "r²SCAN+rVV10+SOC single point with band energies (12 atoms, 3×3×3 k-mesh, bands at 13 k-points): 19 s on 16 vCPUs (Intel Xeon).", "Together these used 23 vCPU-minutes."]}}